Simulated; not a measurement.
{"formula": "Ba5Zn4Al", "space_group": "P4/mmm", "property": "orbital make-up of the electronic states", "method": {"name": "r²SCAN, with Löwdin's projections of the states", "program": "our DFT code", "known_error": "In our tests on 61 crystals, our DFT code and VASP agreed within 0.05 eV on a centre and 1 point on a share nine times in ten, but another choice of orbitals often changes a share by 10 to 60% of itself, and typically moves a centre by 0.1 eV, or by 0.3 for an early metal's d and 0.7 for a metal's p."}, "notes": ["Our DFT code projects the states on free atoms' orbitals, made orthogonal by Löwdin's method, and our own script averages over energy, so counts and shares are approximate.", "A shell's centre is the mean energy of the middle 80% of its filled states, over all its element's atoms, and its marks are the means around their 10% and 90% points. Its count includes its share of the bonds, so a formally empty shell has one too.", "In our tests against measurement (in arXiv:1505.05245 and arXiv:2007.11150), r²SCAN put the d states of Zn and Cd 1.6 to 3.2 eV too high.", "Energies are from the Fermi level, and states are counted down to −17 eV. A shell may have gaps between its marks, so its centre is a mean and needn't be a level. Weight in a distant band can pull a mark far out, and the centre too.", "Densities of states are of both spins, and are converged to about 5%, except beside narrow peaks and in dips. Those at the Fermi level are averaged over about 0.1 eV, so beside a steep edge they take in its tail.", "The rest of the states lies in shells that aren't named, such as most elements' outer s, or in no orbital, as between the atoms. Most metals' empty p shells aren't projected on, so their neighbours' counts and shares take in part of that weight.", "The empty d shell of Ba is projected on for the shares, and not for the counts.", "The d shell of Ba is wide enough to take in part of the neighbours' states, so its weight at the Fermi level can be too high.", "These states are calculated without spin–orbit coupling, which would split Ba 5p."], "values": {"filled_shells": {"Ba 5p": {"electrons_per_atom": 6.0, "centre_eV": -14.05, "lower_mark_eV": -14.4, "upper_mark_eV": -13.7}, "Zn 3d": {"electrons_per_atom": 10.0, "centre_eV": -7.24, "lower_mark_eV": -7.3, "upper_mark_eV": -7.2}, "Al 3p": {"electrons_per_atom": 2.7, "centre_eV": -0.91, "lower_mark_eV": -4.6, "upper_mark_eV": -0.2}}, "states_at_the_fermi_level_per_eV_per_atom": 0.69, "mean_states_per_eV_per_atom_in_ranges_from_the_fermi_level": {"−1.5 to 0 eV": 0.71, "−0.3 to 0 eV": 0.8, "0 to 0.3 eV": 0.66, "0 to 1.5 eV": 0.69}, "shares_at_the_fermi_level_percent": {"Ba 5d": 59, "Al 3p": 12, "the rest": 29}, "states_at_the_fermi_level_per_eV_per_atom_of_its_element": {"Ba 5d": 0.81, "Zn 3d": 0.005, "Al 3p": 0.79}}, "structure": {"cell": {"a": 4.087, "c": 20.512}, "sites": [["Ba", "1a", 0, 0, 0], ["Ba", "2g", 0, 0, 0.1988], ["Ba", "2g", 0, 0, 0.3977], ["Zn", "2h", 0.5, 0.5, 0.0975], ["Zn", "2h", 0.5, 0.5, 0.2979], ["Al", "1d", 0.5, 0.5, 0.5]], "relaxed_in": "r²SCAN", "starting_structure": "a calculated one from the Alexandria database"}, "ground_state": {"method": "r²SCAN", "program": "our DFT code", "energy_above_hull_meV_per_atom": 65, "magnetic_order": "none"}, "notes_on_the_results": {"notes": ["Within 1.5 eV of the Fermi level the density of states, per eV and atom and averaged over about 0.1 eV, is highest (1.12) at −0.40 eV. It stays above half of that from −1.03 to +1.08 eV. Within 1.5 eV of the Fermi level it is lowest (0.17) at the lower end of that range."]}, "run_times": {"this_property": ["Our DFT code, r²SCAN single point with density of states, 2 runs (10 atoms, 243 k-points, 1,024-point k-mesh for the density of states): 23 s each on 16 vCPUs (AMD EPYC).", "Of these, the runs added for the analysis of the shells (methods run: r²SCAN) used 6.1 vCPU-minutes.", "Of these, the runs added for the analysis of the Fermi level (methods run: r²SCAN) used 6.1 vCPU-minutes.", "A calculation may also rest on runs that weren't added for it."]}}